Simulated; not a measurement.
{"formula": "SrGaAsO", "space_group": "P6_3mc", "property": "Seebeck coefficient against doping and temperature", "of": {"carriers": "electrons"}, "method": {"name": "Boltzmann equation at a constant relaxation time, on HSE06's bands with spin–orbit coupling, as our own script fitted them to its levels and r²SCAN's", "program": "The DFT code and BoltzTraP2 26.3.1", "known_error": "In our only tests with gaps over 1 eV in r²SCAN, on three oxides and TiCoSb, whose gaps reach 2.2 eV, it fell short of all 14 measured coefficients, typically by a third. Our checks add no k-points between the lines that a note describes, so a value can occasionally be off by several times what they show, above all where many bands cross near an edge, as in a supercell."}, "notes": ["Each mass is that of one parabolic band with as many electrons and the same conductivity or Seebeck coefficient.", "While one sign of carrier conducts, the coefficient depends on how the relaxation time changes with energy, and not on its length. The second set of values has scattering in proportion to the density of states, which in doped crystals missed measurements by more, nearly always falling short, and sometimes had the wrong sign.", "Doping only moves the Fermi level in the static crystal's bands, which is crude at 10²¹ per cm³. Phonon drag and polarons are left out, and whether the crystal can be so doped or so heated isn't calculated.", "The remaining notes are on the crystal's structure and ground state.", "The gap in r²SCAN is typically 20 to 30% too narrow, by our tests."], "caution": "Some of these results are doubtful; see the notes after them.", "values": {"net_doping_per_cm3": [1e+18, 1e+19, 1e+20, 1e+21], "seebeck_coefficient_microvolt_per_K": {"300 K": [-318, -164, -52, null], "600 K": [-452, -265, -118, null], "900 K": [-536, -342, -181, null]}, "seebeck_coefficient_with_scattering_by_density_of_states_microvolt_per_K": {"300 K": [-235, -73, -31, null], "600 K": [-348, -168, -48, null], "900 K": [-422, -232, -77, null]}, "seebeck_coefficient_by_axis_microvolt_per_K": {"a": {"300 K": [-321, -166, -52, null], "600 K": [-454, -267, -117, null], "900 K": [-536, -343, -180, null]}, "c": {"300 K": [-267, -95, null, null], "600 K": [-375, -194, -155, null], "900 K": [-507, -324, -231, null]}}, "conductivity_over_relaxation_time_1e18_per_ohm_m_s": {"300 K": [0.2, 1.9, 17, null], "600 K": [0.18, 1.8, 16, null], "900 K": [0.16, 1.6, 14, null]}, "conductivity_over_relaxation_time_by_axis_1e18_per_ohm_m_s": {"a": {"300 K": [0.28, 2.8, 25, null], "600 K": [0.26, 2.6, 23, null], "900 K": [0.24, 2.3, 21, null]}, "c": {"300 K": [0.025, 0.18, null, null], "600 K": [0.013, 0.11, 0.55, null], "900 K": [0.0093, 0.087, 0.67, null]}}, "fermi_level_above_the_conduction_band_bottom_eV": {"300 K": [-0.02, 0.06, 0.22, null], "600 K": [-0.12, 0.01, 0.2, null], "900 K": [-0.25, -0.06, 0.16, null]}, "conductivity_mass_in_electron_masses": {"300 K": [0.14, 0.15, 0.17, null], "600 K": [0.16, 0.16, 0.18, null], "900 K": [0.17, 0.18, 0.2, null]}, "seebeck_mass_in_electron_masses": {"300 K": [0.25, 0.32, 0.38, null], "600 K": [0.36, 0.38, 0.47, null], "900 K": [0.46, 0.48, 0.58, null]}, "highest_power_factor_over_relaxation_time_1e10_W_per_m_K2_s": {"300 K": 13, "600 K": 46, "900 K": 89}, "doping_at_that_power_factor_per_cm3": {"300 K": 7e+20, "600 K": 9e+20, "900 K": 1e+21}, "seebeck_coefficient_at_that_power_factor_microvolt_per_K": {"300 K": -41, "600 K": -70, "900 K": -95}, "with_a_coefficient_of_at_least_100_microvolt_per_K": {"highest_power_factor_over_relaxation_time_1e10_W_per_m_K2_s": {"300 K": 7.1, "600 K": 27, "900 K": 88}, "doping_at_that_power_factor_per_cm3": {"300 K": 3e+19, "600 K": 2e+20, "900 K": 8e+20}, "seebeck_coefficient_at_that_power_factor_microvolt_per_K": {"300 K": -109, "600 K": -100, "900 K": -101}}, "gap_of_these_bands_eV": 2.08}, "structure": {"cell": {"a": 4.024, "c": 11.828}, "sites": [["Sr", "2b", "1/3", "2/3", 0], ["Ga", "2a", 0, 0, 0.2206], ["As", "2b", "1/3", "2/3", 0.2951], ["O", "2a", 0, 0, 0.0636]], "relaxed_in": "r²SCAN", "starting_structure": "a calculated one from the Alexandria database"}, "ground_state": {"method": "r²SCAN", "program": "dft", "energy_above_hull_meV_per_atom": 0, "magnetic_order": "none"}, "notes_on_the_results": {"notes": ["The bands are r²SCAN's, corrected by a fit to HSE06's own levels at 41 k-points. Near the edges the fit misses a point that is left out of it by about 1 meV, on average.", "The bands have a gap of 2.08 eV, against a gap of 1.68 eV in r²SCAN with spin–orbit coupling.", "Within 0.3 eV of their bottom, the conduction bands have minima at Γ (one valley) and at Γ (one valley, 0.10 eV higher).", "The sums count the calculated bands' states within 1.2 eV of the band edges, with BoltzTraP2's limit on the Fermi function's argument (fd._FD_XMAX) set to 60. For the second set, our script finds the mean squared velocity at each energy in bins of 0.005 meV, on up to eight randomly shifted k-meshes.", "BoltzTraP2 interpolated the bands from 126 k-points that symmetry leaves distinct, and misses further points near the edges by about 2 meV. The crystal's lattice planes lie up to 11.8 Å apart, so each k-point near a band edge was put on a line of 16 across the zone, at right angles to those planes. As a check, the sums were repeated with lines of half as many, and with a Fourier series that is smoother from one line to the next, each time with other random shifts. That changes the given tables of Seebeck coefficients and conductivities by 5% or less, with a coefficient's size taken as at least 86 μV/K and at most 500. The values along an axis are null wherever it conducts under 2% as well as the best, since the fit's errors of a few meV can exceed the bands' own dispersion along it.", "A Seebeck coefficient is also null where the Fermi level would lie over 0.5 eV beyond the gap, which wasn't calculated.", "The values without an axis are for grains of all orientations side by side. It can conduct under 5% as well along c as it does at best, so the coefficient there is of little use.", "The highest power factor is sought among the dopings of 10¹⁷ to 10²¹ per cm³ that give the coefficient the carriers' own sign, and leave the Fermi level within 0.5 eV of the gap. At 600 and 900 K it is still rising at one of those limits. At 300, 600 and 900 K its coefficient is under 100 μV/K in size, so the carriers' own conduction of heat would leave a poor thermoelectric."]}, "run_times": {"this_property": ["r²SCAN+SOC single point with band energies, 2 runs (8 atoms, 72 k-points): 11 s (bands at 36 k-points) and 17 s (bands at 57 k-points) on 16 vCPUs (AMD EPYC).", "r²SCAN+SOC single point with band energies, 2 runs (8 atoms, 72 k-points): 21 s (bands at 8 k-points) and 23 s (bands at 13 k-points) on 4 vCPUs (AMD EPYC).", "Gaussian-process model of a hybrid's correction to the bands, 3 runs: 1 s each on 4 vCPUs (AMD EPYC), summing to 3 s.", "HSE06+SOC single point with band energies, 2 runs (8 atoms, 32 k-points, light settings): 2.3 min (bands at 15 k-points) and 3.1 min (bands at 18 k-points) on 16 vCPUs (AMD EPYC).", "r²SCAN+SOC single point with band energies (8 atoms, 72 k-points, bands at 54 k-points): 32 s on 16 vCPUs (Intel Xeon).", "BoltzTraP2, band interpolation and Boltzmann transport, 3 runs (8 atoms, 14 bands): from 25 s (86 irreducible k-points) to 33 s (126 irreducible k-points) on 4 vCPUs (Intel Xeon), summing to 87 s.", "BoltzTraP2, band interpolation and search for valleys (8 atoms, 14 bands, 78 irreducible k-points): 4 s on 4 vCPUs (Intel Xeon).", "Together these used 1.9 vCPU-hours."]}}